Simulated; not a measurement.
{"material": "Al₀.₆₂₅Ga₀.₃₇₅N/In₀.₁₂₅Al₀.₈₇₅N on AlN(0001)", "family": "junctions of wurtzite nitrides and oxides", "design": {"substrate": "AlN", "face": "0001", "first": "Al0.625Ga0.375N", "second": "In0.125Al0.875N"}, "junction": "Al₀.₆₂₅Ga₀.₃₇₅N/In₀.₁₂₅Al₀.₈₇₅N on AlN(0001)", "substrate": "AlN", "face": "0001", "method": "VASP. Each layer is strained to the substrate's lattice and relaxed in r²SCAN+rVV10. Its band edges are HSE06's, plus the shift that spin–orbit coupling gives the valence edge in r²SCAN. A superlattice of the two, relaxed in r²SCAN, lines them up. An alloy's conduction edge is the centre of its lowest unfolded valley.", "check_against_measurements": {"summary": "Against ten measured wurtzite junctions, all with GaN or ZnO as one side, changes in the barrier for holes were worse than predicting none. That comes from ScAlN on GaN, which missed a second-hand value (Jin et al., 2020, as quoted by Lonergan et al., 2026) by 0.79 eV. Our DFT code gives the same barrier within 0.01, and the cause is unchecked. Scandium was left out of these rules after that was seen. The other nine missed by 0.07 on average, where their measured barriers average only 0.11 and none is over 0.25, so they miss the bar too. Of four barriers for electrons, two came out at about half the measured value, and one at over twice it. Larger barriers are unchecked, and the gaps weren't scored.", "properties": {"barrier for electrons": {"bar": "missed, with only four measured junctions against the six needed, which were 0.18 eV off on barriers that average 0.33", "least_change_taken_as_resolved": "0.35 eV"}, "barrier for holes": {"bar": "missed, with an error in a change of 0.25 eV, or 0.09 without one junction with scandium, where predicting no change has 0.17 and the bar is half of that", "least_change_taken_as_resolved": "0.35 eV"}}, "failed": {"barrier for holes, counting one junction with scandium, which was then left out of the family": "an error in a change of 0.25 eV, against a bar of 0.09 and 0.17 for predicting no change"}}, "limits": "The atoms are at rest and the interfaces abrupt. Each layer is taken as coherent and uniform, whether or not it could be grown so. This method's gaps are mostly too small, by up to about 0.3 eV in cubic III–V compounds, 0.5 in cubic II–VI ones and 0.9 in ZnO, so it can close a narrow gap that is really open. On this polar face the layers' polarisation gives them fields. The barriers are the steps at the interfaces, without those. An alloy's small cell can split its top valence bands without any strain, which lifts its valence edge. The small cell also mixes the valleys, so the conduction edge can lie 0.3 eV above the cell's lowest level, and is then uncertain by about 0.1. The line-up is the mean over two cuts of the alloy's cell, of which the first is shown.", "definition": "A barrier is the step in energy that a carrier meets in passing from the first layer into the second, as the mean of the superlattice's two interfaces. For electrons it is the second layer's conduction edge less the first's, and for holes the first layer's valence edge less the second's.", "barriers_eV": {"HSE06": {"electrons": -0.179, "holes": -0.051}, "HSE06 with spin–orbit coupling": {"electrons": -0.179, "holes": -0.052}}, "alignment_as_calculated": "of type I, with both carriers in the second layer, though its smaller barrier is near enough to zero for the method's error to change the type", "fields_along_0001_in_the_superlattices_layers_MV_per_cm": [0.4, 0.4], "first_layer": {"material": "Al0.625Ga0.375N", "cell": "one special quasirandom structure of 32 atoms", "unstrained_a_by_Vegards_law_A": 3.132, "mean_strain_in_plane_percent": -0.96, "strain_along_growth_axis_percent": 0.65, "mean_tensile_stress_in_plane_GPa": -4.4, "mean_bond_lengths_A": {"Al–N": 1.884, "Ga–N": 1.933}, "band_gap_eV": {"HSE06": 4.692, "HSE06 with spin–orbit coupling": 4.692}, "HSE06_valleys_above_conduction_edge_eV": {"Γ": [0.0], "U": [1.19, 1.21, 1.19], "K": [1.5], "M": [2.11, 2.19, 2.11]}, "r2SCAN_splitting_of_top_two_valence_bands_by_strain_and_the_cells_low_symmetry_eV": 0.086, "structure_before_relaxing": {"cell_A": [[6.204, 0.0, 0.0], [-3.102, 5.373, 0.0], [0.0, 0.0, 10.156]], "symbols": ["Al", "N", "Al", "N", "Al", "N", "Ga", "N", "Al", "N", "Ga", "N", "Ga", "N", "Al", "N", "Al", "N", "Al", "N", "Al", "N", "Ga", "N", "Al", "N", "Ga", "N", "Ga", "N", "Al", "N"], "positions_A": [[-0.0, 1.791, 1.27], [-0.0, 1.791, 3.174], [1.551, 0.895, 3.809], [1.551, 0.895, 0.635], [-0.0, 1.791, 6.348], [-0.0, 1.791, 8.252], [1.551, 0.895, 8.887], [1.551, 0.895, 5.713], [-1.551, 4.477, 1.27], [-1.551, 4.477, 3.174], [-0.0, 3.582, 3.809], [-0.0, 3.582, 0.635], [-1.551, 4.477, 6.348], [-1.551, 4.477, 8.252], [-0.0, 3.582, 8.887], [-0.0, 3.582, 5.713], [3.102, 1.791, 1.27], [3.102, 1.791, 3.174], [4.653, 0.895, 3.809], [4.653, 0.895, 0.635], [3.102, 1.791, 6.348], [3.102, 1.791, 8.252], [4.653, 0.895, 8.887], [4.653, 0.895, 5.713], [1.551, 4.477, 1.27], [1.551, 4.477, 3.174], [3.102, 3.582, 3.809], [3.102, 3.582, 0.635], [1.551, 4.477, 6.348], [1.551, 4.477, 8.252], [3.102, 3.582, 8.887], [3.102, 3.582, 5.713]]}, "structure_after_relaxing": {"cell_A": [[6.204, 0.0, 0.0], [-3.102, 5.373, 0.0], [0.0, 0.0, 10.164]], "symbols": ["Al", "N", "Al", "N", "Al", "N", "Ga", "N", "Al", "N", "Ga", "N", "Ga", "N", "Al", "N", "Al", "N", "Al", "N", "Al", "N", "Ga", "N", "Al", "N", "Ga", "N", "Ga", "N", "Al", "N"], "positions_A": [[0.0, 1.791, 1.277], [0.0, 1.751, 3.165], [1.551, 0.898, 3.792], [1.551, 0.901, 0.69], [-0.0, 1.784, 6.332], [-0.0, 1.829, 8.224], [1.551, 0.906, 8.906], [1.551, 0.931, 5.697], [-1.551, 4.474, 1.25], [-1.551, 4.517, 3.137], [-0.0, 3.582, 3.792], [0.0, 3.573, 0.646], [-1.551, 4.483, 6.366], [-1.551, 4.441, 8.319], [0.0, 3.573, 8.91], [0.0, 3.547, 5.73], [3.102, 1.791, 1.277], [3.102, 1.751, 3.165], [4.653, 0.898, 3.792], [4.653, 0.901, 0.69], [3.102, 1.784, 6.332], [3.102, 1.829, 8.224], [4.653, 0.906, 8.906], [4.653, 0.931, 5.697], [1.551, 4.474, 1.25], [1.551, 4.517, 3.137], [3.102, 3.582, 3.792], [3.102, 3.573, 0.646], [1.551, 4.483, 6.366], [1.551, 4.441, 8.319], [3.102, 3.573, 8.91], [3.102, 3.547, 5.73]]}}, "second_layer": {"material": "In0.125Al0.875N", "cell": "one special quasirandom structure of 32 atoms", "unstrained_a_by_Vegards_law_A": 3.157, "mean_strain_in_plane_percent": -1.74, "strain_along_growth_axis_percent": 1.14, "mean_tensile_stress_in_plane_GPa": -8.2, "mean_bond_lengths_A": {"Al–N": 1.885, "In–N": 2.076}, "band_gap_eV": {"HSE06": 4.462, "HSE06 with spin–orbit coupling": 4.462}, "HSE06_valleys_above_conduction_edge_eV": {"Γ": [0.0], "U": [1.21, 1.26, 1.21], "K": [1.4], "M": [2.06, 2.16, 2.06]}, "r2SCAN_splitting_of_top_two_valence_bands_by_strain_and_the_cells_low_symmetry_eV": 0.077, "structure_before_relaxing": {"cell_A": [[6.204, 0.0, 0.0], [-3.102, 5.373, 0.0], [0.0, 0.0, 10.233]], "symbols": ["In", "N", "Al", "N", "Al", "N", "Al", "N", "Al", "N", "In", "N", "Al", "N", "Al", "N", "Al", "N", "Al", "N", "Al", "N", "Al", "N", "Al", "N", "Al", "N", "Al", "N", "Al", "N"], "positions_A": [[-0.0, 1.791, 1.279], [-0.0, 1.791, 3.198], [1.551, 0.895, 3.838], [1.551, 0.895, 0.64], [-0.0, 1.791, 6.396], [-0.0, 1.791, 8.315], [1.551, 0.895, 8.954], [1.551, 0.895, 5.756], [-1.551, 4.477, 1.279], [-1.551, 4.477, 3.198], [-0.0, 3.582, 3.838], [-0.0, 3.582, 0.64], [-1.551, 4.477, 6.396], [-1.551, 4.477, 8.315], [-0.0, 3.582, 8.954], [-0.0, 3.582, 5.756], [3.102, 1.791, 1.279], [3.102, 1.791, 3.198], [4.653, 0.895, 3.838], [4.653, 0.895, 0.64], [3.102, 1.791, 6.396], [3.102, 1.791, 8.315], [4.653, 0.895, 8.954], [4.653, 0.895, 5.756], [1.551, 4.477, 1.279], [1.551, 4.477, 3.198], [3.102, 3.582, 3.838], [3.102, 3.582, 0.64], [1.551, 4.477, 6.396], [1.551, 4.477, 8.315], [3.102, 3.582, 8.954], [3.102, 3.582, 5.756]]}, "structure_after_relaxing": {"cell_A": [[6.204, 0.0, 0.0], [-3.102, 5.373, 0.0], [0.0, 0.0, 10.241]], "symbols": ["In", "N", "Al", "N", "Al", "N", "Al", "N", "Al", "N", "In", "N", "Al", "N", "Al", "N", "Al", "N", "Al", "N", "Al", "N", "Al", "N", "Al", "N", "Al", "N", "Al", "N", "Al", "N"], "positions_A": [[-0.0, 1.782, 1.286], [-0.0, 1.664, 3.379], [1.564, 0.88, 3.88], [1.681, 0.839, 0.543], [0.0, 1.753, 6.446], [-0.0, 1.773, 8.353], [1.572, 0.89, 8.92], [1.561, 0.873, 5.794], [-1.556, 4.494, 1.21], [-1.668, 4.561, 3.104], [0.0, 3.639, 3.927], [0.0, 3.721, 0.556], [-1.578, 4.474, 6.457], [-1.576, 4.475, 8.335], [0.0, 3.596, 8.904], [0.0, 3.576, 6.029], [3.102, 1.781, 1.258], [3.102, 1.789, 3.208], [4.64, 0.88, 3.88], [4.523, 0.839, 0.543], [3.102, 1.793, 6.39], [3.102, 1.802, 8.282], [4.632, 0.89, 8.92], [4.643, 0.873, 5.794], [1.556, 4.494, 1.21], [1.668, 4.561, 3.104], [3.102, 3.6, 3.799], [3.102, 3.569, 0.624], [1.578, 4.474, 6.457], [1.576, 4.475, 8.335], [3.102, 3.57, 8.959], [3.102, 3.583, 5.736]]}}, "superlattice_before_relaxing": {"cell_A": [[6.204, 0.0, 0.0], [-3.102, 5.373, 0.0], [0.0, 0.0, 30.608]], "symbols": ["Al", "N", "Al", "N", "Al", "N", "Ga", "N", "Al", "N", "Ga", "N", "Ga", "N", "Al", "N", "Al", "N", "Al", "N", "Al", "N", "Ga", "N", "Al", "N", "Ga", "N", "Ga", "N", "Al", "N", "Al", "N", "Al", "N", "Al", "N", "Ga", "N", "Al", "N", "Al", "N", "Al", "N", "Ga", "N", "In", "N", "Al", "N", "Al", "N", "Al", "N", "Al", "N", "In", "N", "Al", "N", "Al", "N", "Al", "N", "Al", "N", "Al", "N", "Al", "N", "Al", "N", "Al", "N", "Al", "N", "Al", "N", "In", "N", "Al", "N", "Al", "N", "In", "N", "Al", "N", "Al", "N", "Al", "N", "Al", "N"], "positions_A": [[0.0, 1.791, 1.277], [0.0, 1.751, 3.165], [1.551, 0.898, 3.792], [1.551, 0.901, 0.69], [0.0, 1.784, 6.332], [0.0, 1.829, 8.224], [1.551, 0.906, 8.906], [1.551, 0.931, 5.697], [-1.551, 4.474, 1.25], [-1.551, 4.517, 3.137], [-0.0, 3.582, 3.792], [0.0, 3.573, 0.646], [-1.551, 4.483, 6.366], [-1.551, 4.441, 8.319], [0.0, 3.573, 8.91], [0.0, 3.547, 5.73], [3.102, 1.791, 1.277], [3.102, 1.751, 3.165], [4.653, 0.898, 3.792], [4.653, 0.901, 0.69], [3.102, 1.784, 6.332], [3.102, 1.829, 8.224], [4.653, 0.906, 8.906], [4.653, 0.931, 5.697], [1.551, 4.474, 1.25], [1.551, 4.517, 3.137], [3.102, 3.582, 3.792], [3.102, 3.573, 0.646], [1.551, 4.483, 6.366], [1.551, 4.441, 8.319], [3.102, 3.573, 8.91], [3.102, 3.547, 5.73], [0.0, 1.791, 11.441], [0.0, 1.751, 13.329], [1.551, 0.898, 13.956], [1.551, 0.901, 10.854], [-1.551, 4.474, 11.414], [-1.551, 4.517, 13.301], [-0.0, 3.582, 13.956], [0.0, 3.573, 10.81], [3.102, 1.791, 11.441], [3.102, 1.751, 13.329], [4.653, 0.898, 13.956], [4.653, 0.901, 10.854], [1.551, 4.474, 11.414], [1.551, 4.517, 13.301], [3.102, 3.582, 13.956], [3.102, 3.573, 10.81], [0.0, 1.782, 16.532], [0.0, 1.664, 18.625], [1.564, 0.88, 19.126], [1.681, 0.839, 15.79], [-0.0, 1.753, 21.692], [-0.0, 1.773, 23.599], [1.572, 0.89, 24.166], [1.561, 0.873, 21.04], [-1.556, 4.494, 16.456], [-1.668, 4.561, 18.35], [-0.0, 3.639, 19.173], [-0.0, 3.721, 15.803], [-1.578, 4.474, 21.703], [-1.576, 4.475, 23.581], [0.0, 3.596, 24.15], [0.0, 3.576, 21.276], [3.102, 1.781, 16.504], [3.102, 1.789, 18.454], [4.64, 0.88, 19.126], [4.523, 0.839, 15.79], [3.102, 1.793, 21.636], [3.102, 1.802, 23.528], [4.632, 0.89, 24.166], [4.643, 0.873, 21.04], [1.556, 4.494, 16.456], [1.668, 4.561, 18.35], [3.102, 3.6, 19.045], [3.102, 3.569, 15.87], [1.578, 4.474, 21.703], [1.576, 4.475, 23.581], [3.102, 3.57, 24.205], [3.102, 3.583, 20.982], [0.0, 1.782, 26.773], [0.0, 1.664, 28.866], [1.564, 0.88, 29.367], [1.681, 0.839, 26.031], [-1.556, 4.494, 26.697], [-1.668, 4.561, 28.591], [-0.0, 3.639, 29.414], [-0.0, 3.721, 26.044], [3.102, 1.781, 26.745], [3.102, 1.789, 28.695], [4.64, 0.88, 29.367], [4.523, 0.839, 26.031], [1.556, 4.494, 26.697], [1.668, 4.561, 28.591], [3.102, 3.6, 29.286], [3.102, 3.569, 26.112]]}, "superlattice_after_relaxing": {"cell_A": [[6.204, 0.0, 0.0], [-3.102, 5.373, 0.0], [0.0, 0.0, 30.608]], "symbols": ["Al", "N", "Al", "N", "Al", "N", "Ga", "N", "Al", "N", "Ga", "N", "Ga", "N", "Al", "N", "Al", "N", "Al", "N", "Al", "N", "Ga", "N", "Al", "N", "Ga", "N", "Ga", "N", "Al", "N", "Al", "N", "Al", "N", "Al", "N", "Ga", "N", "Al", "N", "Al", "N", "Al", "N", "Ga", "N", "In", "N", "Al", "N", "Al", "N", "Al", "N", "Al", "N", "In", "N", "Al", "N", "Al", "N", "Al", "N", "Al", "N", "Al", "N", "Al", "N", "Al", "N", "Al", "N", "Al", "N", "Al", "N", "In", "N", "Al", "N", "Al", "N", "In", "N", "Al", "N", "Al", "N", "Al", "N", "Al", "N"], "positions_A": [[-0.0, 1.742, 1.272], [0.0, 1.721, 3.166], [1.553, 0.893, 3.805], [1.565, 0.87, 0.63], [-0.0, 1.782, 6.33], [-0.0, 1.827, 8.22], [1.548, 0.903, 8.905], [1.554, 0.929, 5.703], [-1.573, 4.476, 1.296], [-1.568, 4.515, 3.169], [-0.0, 3.566, 3.768], [-0.0, 3.57, 0.871], [-1.546, 4.477, 6.362], [-1.549, 4.439, 8.314], [0.0, 3.57, 8.906], [0.0, 3.539, 5.716], [3.102, 1.778, 1.243], [3.102, 1.742, 3.146], [4.651, 0.893, 3.805], [4.639, 0.87, 0.63], [3.102, 1.778, 6.344], [3.102, 1.824, 8.23], [4.656, 0.903, 8.905], [4.65, 0.929, 5.703], [1.573, 4.476, 1.296], [1.568, 4.515, 3.169], [3.102, 3.564, 3.815], [3.102, 3.575, 0.599], [1.546, 4.477, 6.362], [1.549, 4.439, 8.314], [3.102, 3.572, 8.897], [3.102, 3.537, 5.745], [-0.0, 1.795, 11.447], [0.0, 1.76, 13.347], [1.571, 0.892, 13.919], [1.547, 0.901, 10.853], [-1.554, 4.47, 11.399], [-1.558, 4.51, 13.279], [-0.0, 3.606, 13.954], [-0.0, 3.571, 10.803], [3.102, 1.798, 11.419], [3.102, 1.767, 13.294], [4.633, 0.892, 13.919], [4.657, 0.901, 10.853], [1.554, 4.47, 11.399], [1.558, 4.51, 13.279], [3.102, 3.58, 13.961], [3.102, 3.575, 10.789], [0.0, 1.769, 16.551], [0.0, 1.672, 18.642], [1.564, 0.892, 19.143], [1.679, 0.837, 15.789], [0.0, 1.762, 21.694], [0.0, 1.78, 23.596], [1.572, 0.896, 24.158], [1.561, 0.882, 21.049], [-1.561, 4.507, 16.495], [-1.673, 4.576, 18.378], [-0.0, 3.649, 19.178], [-0.0, 3.727, 15.895], [-1.578, 4.481, 21.703], [-1.576, 4.481, 23.576], [0.0, 3.602, 24.141], [-0.0, 3.584, 21.278], [3.102, 1.777, 16.511], [3.102, 1.794, 18.464], [4.64, 0.892, 19.143], [4.525, 0.837, 15.789], [3.102, 1.8, 21.641], [3.102, 1.809, 23.527], [4.632, 0.896, 24.158], [4.643, 0.882, 21.049], [1.561, 4.508, 16.495], [1.673, 4.576, 18.378], [3.102, 3.607, 19.061], [3.102, 3.578, 15.93], [1.577, 4.481, 21.703], [1.576, 4.481, 23.576], [3.102, 3.577, 24.195], [3.102, 3.589, 20.99], [0.0, 1.787, 26.752], [0.0, 1.664, 28.84], [1.566, 0.881, 29.334], [1.681, 0.843, 26.018], [-1.557, 4.498, 26.679], [-1.671, 4.561, 28.569], [-0.0, 3.64, 29.381], [0.0, 3.727, 26.031], [3.102, 1.786, 26.724], [3.102, 1.791, 28.668], [4.638, 0.881, 29.334], [4.523, 0.843, 26.018], [1.557, 4.498, 26.679], [1.671, 4.561, 28.569], [3.102, 3.599, 29.266], [3.102, 3.574, 26.096]]}, "run_times": ["r²SCAN+rVV10 relaxation of a strained layer in VASP, 2 runs (32 atoms): 875 to 1,829 s each on 16 vCPUs (AMD EPYC, Intel Xeon).", "r²SCAN and HSE06 levels of a strained layer in VASP, 2 runs (32 atoms): 829 to 1,803 s each on 16 vCPUs (AMD EPYC).", "r²SCAN levels of a strained layer, without and with spin–orbit coupling, in VASP, 2 runs (32 atoms): 516 to 700 s each on 16 vCPUs (AMD EPYC).", "r²SCAN relaxation of the superlattice in VASP, 2 runs (96 atoms): 1,619 to 1,886 s each on 60 vCPUs (AMD EPYC)."]}